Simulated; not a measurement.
{"material": "MgNiBi", "space_group": "F-43m (216)", "method": "Plane-wave PAW DFT in our DFT code, on a perfect, fully ordered crystal, which may really be disordered, or stable only at another pressure or temperature. The main method, r²SCAN, relaxed it at 0 K within its space group, and searched its primitive cell for a lower electronic or magnetic state. Its Fermi surface is in r²SCAN, PBEsol, LAK (the meta-GGA of Lebeda, Aschebrock and Kümmel), HSE06 and r²SCAN with spin–orbit coupling, all from that structure and any moments, with no further search. Spin–orbit coupling is left out unless it's named. The interpolated bands were cut into sheets at a row of energies, for a thermal mean at 295 K, and Chambers's formula was summed over the electrons' semiclassical orbits on them, without magnetic breakdown. Except in any section on phonons, the scattering isn't calculated. Every state is assumed to have either the same mean free path λ or the same relaxation time, whose size then cancels from the weak-field Hall coefficient.", "definitions": "The Hall tensor R is that of E = (R B) × J, and is negative for electrons. Its mean is a third of its trace. The Hall density is 1/|eR|, from that mean, and counts the carriers only for a single round pocket. ρλ is the resistivity times an equal path, and its mean is that of the mean conductivity. The Hall mobility is the size of the mean R over the mean resistivity, so in an anisotropic metal it mixes directions. It's left out where the anisotropy is extreme, or puts it above the mobility for every choice of axes. The ballistic conductance is per area of the named plane. x lies along a, y in the plane of a and b, and z at right angles to both.", "tests": "Our tests, as shares of a Hall tensor's largest component (or of 0.5e-10 m³/C, if that is more), for assumed scattering: in the main method, finer meshes and sheets moved about 4,000 metals' tensors at 0 K by a median 0.3%, about one in 100 by over 10%, and the worst by 56%. Our own sum over the triangles stands in for the orbits where the usual sheets failed, where ρλ differs over tenfold between directions, or where the tensors at 0 and 295 K lie very far apart. In PBEsol, VASP with BoltzTraP2 repeated 131 cells of up to 8 atoms within a median 2.5% for equal paths and 5% for equal times, though a tenth were over about 20% off, and the worst 73%. The finer settings moved the mean transverse magnetoresistance at 100 T nm by a median 0.3% of itself and up to 20%, where it's over 0.001%. HSE06's k-mesh is twice as coarse as the others', and neither it nor the phonons' meshes were tested.", "lab_check": "Our Hall coefficients missed their lab check, which was fixed beforehand for equal paths. In 15 nonmagnetic compounds at room temperature, two of them silicides and none an aluminide, the main method's differed from the measured ones by a median 59%, with one sign wrong, and 5 of 14 elements' signs were wrong too. For equal times the compounds' differed by 57%, with no sign wrong. With the phonons' own scattering they differed by 39%, with no sign wrong, in the 14 that gave a value. Most of the measurements are of films or were read off figures, and three doubtful ones were left out. Other studies of three of our worst misses, which we looked for only afterwards, differ from those used by up to tenfold and lie nearer to ours, so these figures may overstate our errors up to twofold.", "doubts": ["Some of these results are doubtful; see the notes after them."], "with_the_phonons'_scattering": {"method": "The linearised Boltzmann equation was solved at 295 K, at each functional's own 0 K lattice and without spin–orbit coupling, with harmonic phonons and their couplings from density-functional perturbation theory. It leaves out thermal expansion, anharmonicity, defects and all other scattering. The mean free path is ρλ over the resistivity, averaged over three axes.", "by_method": {"r²SCAN": {"Hall_coefficient_1e-10_m3_C": 1.87, "resistivity_uohm_cm": 9.95, "mean_free_path_nm": 11.3, "Hall_mobility_cm2_V_s": 19.0, "cell_lengths_A": [6.2, 6.2, 6.2]}, "PBEsol": {"Hall_coefficient_1e-10_m3_C": 2.06, "resistivity_uohm_cm": 9.68, "mean_free_path_nm": 11.6, "Hall_mobility_cm2_V_s": 21.0, "cell_lengths_A": [6.18, 6.18, 6.18]}, "RPBE": {"Hall_coefficient_1e-10_m3_C": 2.1, "resistivity_uohm_cm": 11.4, "mean_free_path_nm": 10.9, "Hall_mobility_cm2_V_s": 18.0, "cell_lengths_A": [6.345, 6.345, 6.345]}}, "the_resistivity's_lab_check": "This method missed its lab check. At room temperature the main method differed from the measured phonon-limited resistivities of 10 compounds by a factor of 1.6 on average (7 too low). Studies of one compound can differ by 70%. It differed from 16 less certain values, most of which include defects' resistance, by a factor of 1.9 on average (15 too low)."}, "Hall_coefficient_at_295_K_for_assumed_scattering_1e-10_m3_C": {"r²SCAN": {"equal_mean_free_paths": 2.11, "equal_relaxation_times": 1.79}, "PBEsol": {"equal_mean_free_paths": 2.0, "equal_relaxation_times": 1.8}, "LAK": {"equal_mean_free_paths": 2.17, "equal_relaxation_times": 1.78}, "HSE06": {"equal_mean_free_paths": 2.1, "equal_relaxation_times": 1.88}, "r²SCAN with spin–orbit coupling": {"equal_mean_free_paths": 2.46, "equal_relaxation_times": 1.4}}, "its_mean_for_equal_paths": {"sign": "All 5 methods with a value have it positive, though they share that assumption.", "range_across_methods_1e-10_m3_C": 0.46, "as_percent_of_their_mean_size": 21.0}, "from_that_mean": {"r²SCAN": {"sign": "as of holes", "Hall_density_1e22_per_cm3": 2.96, "Hall_density_per_atom": 0.588, "Hall_mobility_for_each_nm_of_path_cm2_V_s": 1.88}, "PBEsol": {"sign": "as of holes", "Hall_density_1e22_per_cm3": 3.12, "Hall_density_per_atom": 0.619, "Hall_mobility_for_each_nm_of_path_cm2_V_s": 1.75}, "LAK": {"sign": "as of holes", "Hall_density_1e22_per_cm3": 2.87, "Hall_density_per_atom": 0.57, "Hall_mobility_for_each_nm_of_path_cm2_V_s": 1.94}, "HSE06": {"sign": "as of holes", "Hall_density_1e22_per_cm3": 2.98, "Hall_density_per_atom": 0.591, "Hall_mobility_for_each_nm_of_path_cm2_V_s": 1.87}, "r²SCAN with spin–orbit coupling": {"sign": "as of holes", "Hall_density_1e22_per_cm3": 2.54, "Hall_density_per_atom": 0.504, "Hall_mobility_for_each_nm_of_path_cm2_V_s": 1.93}}, "by_band_in_r²SCAN_for_equal_paths": {"about": "The bands near the Fermi level, upwards in energy, but for those with next to no part. Two that a screw axis sticks together on a face of the zone count as one.", "bands": [{"percent_of_the_conductivity": 6.1, "part_of_the_mean_Hall_coefficient_1e-10_m3_C": 0.415}, {"percent_of_the_conductivity": 38.5, "part_of_the_mean_Hall_coefficient_1e-10_m3_C": 1.23}, {"percent_of_the_conductivity": 55.4, "part_of_the_mean_Hall_coefficient_1e-10_m3_C": 0.466}]}, "magnetoresistance": {"about": "The rise of the resistivity in a field, in % and to no finer than 0.001, for equal paths. It depends only on the field times the path. A mean is over fields and currents along x, y and z. These values have no lab check.", "transverse_mean": {"r²SCAN": {"100 T nm": 0.85, "1000 T nm": 21.0}, "PBEsol": {"100 T nm": 0.78, "1000 T nm": 21.0}, "LAK": {"100 T nm": 0.8, "1000 T nm": 20.0}, "HSE06": {"100 T nm": 0.8, "1000 T nm": 20.0}, "r²SCAN with spin–orbit coupling": {"100 T nm": 0.45, "1000 T nm": 17.0}}, "longitudinal_mean": {"r²SCAN": {"100 T nm": 1.1, "1000 T nm": 20.0}, "PBEsol": {"100 T nm": 1.0, "1000 T nm": 20.0}, "LAK": {"100 T nm": 1.1, "1000 T nm": 19.0}, "HSE06": {"100 T nm": 1.0, "1000 T nm": 19.0}, "r²SCAN with spin–orbit coupling": {"100 T nm": 0.33, "1000 T nm": 8.8}}}, "Fermi_surface": {"r²SCAN": {"rho_lambda_1e-16_ohm_m2": 11.2, "mean_speed_1e5_m_s": 7.39, "ballistic_conductance_1e15_S_m2": {"(001)": 0.669, "(110)": 0.656, "(111)": 0.683}}, "PBEsol": {"rho_lambda_1e-16_ohm_m2": 11.4, "mean_speed_1e5_m_s": 7.23, "ballistic_conductance_1e15_S_m2": {"(001)": 0.654, "(110)": 0.646, "(111)": 0.67}}, "LAK": {"rho_lambda_1e-16_ohm_m2": 11.2, "mean_speed_1e5_m_s": 7.32, "ballistic_conductance_1e15_S_m2": {"(001)": 0.666, "(110)": 0.654, "(111)": 0.684}}, "HSE06": {"rho_lambda_1e-16_ohm_m2": 11.2, "mean_speed_1e5_m_s": 9.29, "ballistic_conductance_1e15_S_m2": {"(001)": 0.666, "(110)": 0.655, "(111)": 0.683}}, "r²SCAN with spin–orbit coupling": {"rho_lambda_1e-16_ohm_m2": 12.7, "mean_speed_1e5_m_s": 6.66, "ballistic_conductance_1e15_S_m2": {"(001)": 0.561, "(110)": 0.582, "(111)": 0.617}}}, "at_0_K": {"Hall_coefficient_1e-10_m3_C": {"r²SCAN": {"equal_mean_free_paths": 2.1, "equal_relaxation_times": 1.8}}, "largest_change_of_a_component_with_finer_meshes_and_sheets_in_r²SCAN": {"equal_mean_free_paths": {"1e-10_m3_C": 0.002, "percent_of_the_largest_component": 0.1}, "equal_relaxation_times": {"1e-10_m3_C": 0.002, "percent_of_the_largest_component": 0.1}}}, "copper_calculated_likewise": {"Hall_coefficient_at_295_K_1e-10_m3_C": {"with_the_phonons'_scattering": {"r²SCAN": -0.399, "PBEsol": -0.389, "RPBE": -0.477}, "equal_mean_free_paths": {"r²SCAN": -0.357, "PBEsol": -0.358, "LAK": -0.35, "HSE06": -0.375}, "equal_relaxation_times": {"r²SCAN": -0.452, "PBEsol": -0.453, "LAK": -0.444, "HSE06": -0.472}}, "transverse_magnetoresistance_at_100_T_nm_percent": {"r²SCAN": 0.027, "PBEsol": 0.027, "LAK": 0.027, "HSE06": 0.028}}, "structure_in_r²SCAN": {"conventional_cell": {"lengths_A": [6.2001, 6.2001, 6.2001], "angles_deg": [90.0, 90.0, 90.0]}, "primitive_vectors_A": [[0.0, 3.1001, 3.1001], [3.1001, 0.0, 3.1001], [3.1001, 3.1001, 0.0]], "fractional_sites": [["Mg", 0.0, 0.0, 0.0], ["Ni", 0.25, 0.25, 0.25], ["Bi", 0.5, 0.5, 0.5]]}, "notes_on_the_results": {"doubts": ["In HSE06 the program warned of a possible lower state, with a gap or unpaired spins, though true metals can get that warning too. None was searched for."]}, "run_times": ["r²SCAN relaxation of the crystal, with a search for lower electronic states, in our DFT code (3 atoms): 22 s on 32 vCPUs (AMD EPYC).", "r²SCAN Fermi sheets at 295 K, with their orbits in a magnetic field, in our DFT code (3 atoms): 176 s on 16 vCPUs (Intel Xeon).", "r²SCAN Fermi sheets at 0 K, with their orbits in a magnetic field, in our DFT code, 2 runs (3 atoms): 24 to 45 s each on 16 vCPUs (AMD EPYC 9755).", "PBEsol Fermi sheets at 295 K, with their orbits in a magnetic field, in our DFT code (3 atoms): 121 s on 16 vCPUs (AMD EPYC 9755).", "LAK Fermi sheets at 295 K, with their orbits in a magnetic field, in our DFT code (3 atoms): 48 s on 16 vCPUs (AMD EPYC).", "HSE06 Fermi sheets at 295 K, with their orbits in a magnetic field, in our DFT code (3 atoms): 99 s on 16 vCPUs (AMD EPYC 9R45).", "r²SCAN with spin–orbit coupling Fermi sheets at 295 K, with their orbits in a magnetic field, in our DFT code (3 atoms): 89 s on 16 vCPUs (Intel Xeon).", "r²SCAN phonons and their Hall coefficient, in our DFT code (3 atoms): 553 s on 32 vCPUs (Intel Xeon).", "PBEsol relaxation of the crystal, with a search for lower electronic states, in our DFT code (3 atoms): 14 s on 32 vCPUs (AMD EPYC).", "PBEsol phonons and their Hall coefficient, in our DFT code (3 atoms): 151 s on 32 vCPUs (Intel Xeon).", "RPBE relaxation of the crystal, with a search for lower electronic states, in our DFT code (3 atoms): 37 s on 32 vCPUs (AMD EPYC 9755).", "RPBE phonons and their Hall coefficient, in our DFT code (3 atoms): 127 s on 32 vCPUs (Intel Xeon)."]}